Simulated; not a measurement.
{"formula": "Ba2Cu(PO4)2", "space_group": "C2/m", "property": "effective masses", "method": {"name": "r²SCAN without spin–orbit coupling or phonons, as the bare bands' conductivity masses, averaged over each edge's carriers at 300 K", "program": "The DFT code and BoltzTraP2 26.3.1"}, "notes": ["A carrier's mass is the harmonic mean over directions.", "The distance to the next band is the least at one k-point, among the states within 0.1 eV of the edge.", "The masses are averaged over magnetic domains.", "The moments are held in their order, which a real crystal may have lost at 300 K. Another order, even of nearly the same energy, can halve or double a heavy mass.", "Values are capped at 50 mₑ. A heavier mass is only rough, and the interpolation's noise can make it far too light.", "The remaining notes are on the crystal's structure and ground state.", "r²SCAN can choose the wrong magnetic order, or give one to a crystal that really has none."], "caution": "Some of these results are doubtful; see the notes after them.", "values": {"electron_mass_mₑ": 16, "electron_masses_by_direction_mₑ": {"along b": 7.2, "at 3° from a": 24, "at 3° from the normal to the ab plane": "over 50"}, "electron_density_of_states_mass_mₑ": 13, "effective_density_of_conduction_states_at_300_K_per_cm3": 1.2e+21, "distance_to_the_next_conduction_band_of_its_spin_eV": 2.7, "hole_mass_mₑ": 15, "hole_masses_by_direction_mₑ": {"at 7° from a": 8.7, "along b": 17, "at 7° from the normal to the ab plane": 32}, "hole_density_of_states_mass_mₑ": 11, "effective_density_of_valence_states_at_300_K_per_cm3": 9.4e+20, "distance_to_the_next_valence_band_of_its_spin_eV": 0.32}, "structure": {"cell": {"a": 12.2, "b": 5.144, "c": 6.895, "beta": 105.63}, "sites": [["Ba", "4i", 0.3262, 0, 0.2853], ["Cu", "2a", 0, 0, 0], ["P", "4i", 0.3673, 0, 0.7985], ["O", "4i", 0.2455, 0, 0.6582], ["O", "4i", 0.4538, 0, 0.6767], ["O", "8j", 0.1216, 0.2559, 0.0626]], "relaxed_in": "r²SCAN", "starting_structure": "a calculated one from the Materials Project"}, "ground_state": {"method": "r²SCAN", "program": "dft", "energy_above_hull_meV_per_atom": 0, "magnetic_order": "antiferromagnetic"}, "notes_on_the_results": {"notes": ["Electrons: 7.23 mₑ along b, 24.5 at 3° from a and 250 at 3° from the normal to the ab plane, with a harmonic mean of 16.4. Their density-of-states mass, with all bands and valleys, is 13.5 mₑ. At the edge's own wavevector, the next band of its spin lies 3.66 eV higher. Among the states within 0.1 eV of the edge, that vertical distance falls to about 2.70 eV.", "The gap of these bands, 1.89 eV, is well under HSE06's, 4.15, but HSE06 can overstate the gaps of such compounds, so either may be the nearer.", "The magnetic cell is twice as large as the crystal's primitive cell. That folds the bands, so the next band can be the same one, brought from another wavevector.", "The remaining notes are on the crystal's structure and ground state.", "Without a U, the gap in r²SCAN of a compound with moments on an open d shell can be several times too narrow."], "on_the_method": {"known_error": "We have no test on magnets or on bands as narrow as its electrons' and holes', whose masses depend strongly on the functional, and whose real carriers often hop as small polarons."}}, "run_times": {"this_property": ["r²SCAN single point with band energies, 5 runs (26 atoms, 120 k-points, spin-polarised): from 27 s (bands at 1 k-point) to 4.0 min (bands at 320 k-points) on 16 vCPUs, summing to 8.9 min.", "BoltzTraP2, band interpolation and Boltzmann transport (26 atoms, 6 bands, 250 irreducible k-points): 3 s on 4 vCPUs (Intel Xeon).", "Together these used 2.4 vCPU-hours."]}}